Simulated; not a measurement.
{"formula": "La2InSn", "space_group": "Imma", "property": "Bader charges", "method": {"name": "r²SCAN, with Bader's analysis of the density", "program": "our DFT code", "known_error": "In our tests on over 100 crystals, our DFT code's and VASP's mean charges of an element differed by 0.01 e in the median, and by about 0.3 e at most, in perchlorates, where our DFT code's match a calculation with all the electrons."}, "notes": ["A Bader charge is not an oxidation state: in a salt it's usually smaller, and in an alloy it also counts how the atoms share the space.", "Our own script averages the atoms' charges, and gives any maximum of the density on a bond between two like atoms of a non-metal or metalloid to those atoms.", "Electrons between the atoms, as in an electride, count as an atom's unless the density has a maximum there.", "The values leave out spin–orbit coupling."], "caution": "The crystal's structure or ground state is in some doubt; see the notes after the results.", "structure": {"cell": {"a": 7.11, "b": 9.16, "c": 7.417}, "sites": [["La", "8g", 0.25, 0.0296, 0.25], ["In", "4e", 0, 0.25, 0.5438], ["Sn", "4e", 0, 0.25, 0.9567]], "relaxed_in": "r²SCAN", "starting_structure": "a calculated one from the Alexandria database"}, "values": {"mean_charges_e": {"La": 1.15, "In": -0.95, "Sn": -1.35}, "mean_basin_volumes_Å3": {"La": 25.9, "In": 32.6, "Sn": 36.4}}, "ground_state": {"method": "r²SCAN", "program": "our DFT code", "energy_above_hull_meV_per_atom": 63, "magnetic_order": "antiferromagnetic"}, "notes_on_the_results": {"notes": ["The remaining notes are on the crystal's structure and ground state.", "Another structure of this formula, one from Alexandria in space group Amm2, lies 54 meV per atom below the crystal.", "Only some starts reach its moments, and DFT often gives such a metal moments that the real one lacks, so this one's may not be real."]}, "run_times": {"this_property": ["Our DFT code, r²SCAN single point with Bader charges (8 atoms, 7×7×7 k-mesh, spin-polarised): 41 s on 16 vCPUs (AMD EPYC)."]}}